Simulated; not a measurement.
{"formula": "LaRhPdSn", "space_group": "P-6m2", "property": "relaxed structure and formation energy", "method": {"name": "r²SCAN", "program": "dft", "known_error": "On alloys and other crystals with few anions or none in our tests, it missed measured formation enthalpies by 0.05 eV per atom and volumes by 1.5% on average. Its competing phases and elements may have used any of our builds. Put on one zero, their energies agreed within 0.13 meV per atom in nine of ten, but about one magnetic run in fifty ended in another state."}, "notes": ["A learned potential took the relaxation's first steps, and DFT finished it. No distortion of lower symmetry was looked for, except any that an order of spins or orbitals brings, so the crystal may be unstable against one.", "The values with spin–orbit coupling rest on a further run, with no atom moved. All the others leave it out.", "The hull is built from a list of measured and predicted phases of these elements, in the same method. Most of those were relaxed by a learned potential and then loosely by DFT, which in a few left the potential's cell as it was.", "In our tests the cohesive energies of 22 transition metals missed by 0.4 eV per atom on average, and a compound carries its elements' errors in proportion.", "The states at the Fermi level are averaged over about 0.1 eV.", "A label such as La1 counts that element's sites, in the structure's order.", "The formation energy is relative to double hcp La, fcc Rh, fcc Pd (ferromagnetic in r²SCAN, unlike the real metal; the moments lower that metal by about 10 meV per Pd atom) and grey Sn.", "Our list of phases has no other structure of this formula, so none was compared.", "r²SCAN puts grey tin, the reference for Sn, about 0.1 eV per atom too far below white tin, the metal (against the real difference in Mehl et al., arXiv:2010.07168). So a metal's formation energy can be about 0.1 eV too high for each Sn atom, as our fit to measured intermetallics also finds, with a wide scatter. That changes its energy above the hull only where elemental Sn is a competing phase."], "values": {"formation_energy_eV_per_atom": -0.82, "energy_above_hull_meV_per_atom": 43, "cohesive_energy_eV_per_atom": 5.0, "band_gap_eV": 0.0, "states_at_fermi_level_per_eV_per_atom": 0.51, "unenhanced_sommerfeld_coefficient_mJ_per_K2_per_mol_of_atoms": 1.21, "density_g_per_cm3": 8.94, "volume_Å3_per_atom": 21.68, "magnetic_order": "none", "formation_energy_with_spin_orbit_eV_per_atom": -0.819, "band_gap_with_spin_orbit_eV": 0.0, "states_at_fermi_level_with_spin_orbit_per_eV_per_atom": 0.52, "dimensions_of_bonding": 3, "is_polar": false, "nearest_neighbours_Å": {"Rh–Sn": 2.7, "Pd–Sn": 2.77, "La–Rh": 2.99, "La–Pd": 3.12}, "neighbours": {"La1": "2 Rh at 2.99 Å, 6 Pd at 3.12 Å and 6 Sn at 3.62 Å", "La2": "2 Pd at 3.13 Å, 6 Rh at 3.19 Å and 6 Sn at 3.51 Å", "Rh": "3 Sn at 2.70 Å, 3 Pd at 2.97 Å and 4 La (1 at 2.99 and 3 at 3.19 Å)", "Pd": "3 Sn at 2.77 Å, 3 Rh at 2.97 Å, 4 La (3 at 3.12 and 1 at 3.13 Å) and 1 Pd at 3.29 Å", "Sn": "3 Rh at 2.70 Å, 3 Pd at 2.77 Å and 6 La (3 at 3.51 and 3 at 3.62 Å) [distorted icosahedron]"}, "shortest_distances_of_other_pairs_Å": {"Rh–Rh": 3.55}, "lowest_mixture_of_other_formulas": [{"formula": "LaRh3Sn2", "space_group": "P6mm", "share_of_atoms": 0.321, "formation_energy_eV_per_atom": -0.762, "structure_is_by_analogy": true}, {"formula": "La4Pd12Sn", "space_group": "Im-3m", "share_of_atoms": 0.304, "formation_energy_eV_per_atom": -0.85, "structure_is_from": "Alexandria"}, {"formula": "LaRhSn", "space_group": "P-62m", "share_of_atoms": 0.214, "formation_energy_eV_per_atom": -0.937, "structure_is_from": "the Materials Project"}, {"formula": "La3RhPd2Sn3", "space_group": "P-62m", "share_of_atoms": 0.161, "formation_energy_eV_per_atom": -0.993, "structure_is_from": "OQMD"}], "energy_above_that_mixture_meV_per_atom": 43}, "structure": {"cell": {"a": 4.581, "c": 9.542}, "sites": [["La", "1a", 0, 0, 0], ["La", "1d", "1/3", "2/3", 0.5], ["Rh", "2g", 0, 0, 0.3139], ["Pd", "2h", "1/3", "2/3", 0.1724], ["Sn", "2i", "2/3", "1/3", 0.2583]], "relaxed_in": "r²SCAN", "before_relaxation": {"source": "a calculated one from the Open Quantum Materials Database", "space_group": "P-6m2", "cell": {"a": 4.61, "c": 9.426}, "sites": [["La", "1a", 0, 0, 0], ["La", "1d", "1/3", "2/3", 0.5], ["Rh", "2g", 0, 0, 0.321], ["Pd", "2h", "1/3", "2/3", 0.1685], ["Sn", "2i", "2/3", "1/3", 0.2589]]}}, "notes_on_the_results": {"notes": ["No lower state came from starting with parallel or opposed spins."]}, "run_times": {"relaxation_and_ground_state": ["The learned potential PET-MAD, first guess at the structure, which DFT may not use (8 atoms): 14 s on 4 vCPUs (AMD EPYC).", "r²SCAN single point, 9 runs: from 10 s (8 atoms, 256 k-points, light settings) to 34 s (16 atoms, 128 k-points, spin-polarised, light settings) on 4 vCPUs, summing to 3.0 min.", "r²SCAN single point, 2 runs (16 atoms, 128 k-points, spin-polarised, light settings): 19 to 28 s each on 16 vCPUs (AMD EPYC).", "r²SCAN relaxation (8 atoms, 256 k-points, 5 steps): 24 s on 4 vCPUs (AMD EPYC).", "r²SCAN single point with band energies (8 atoms, 324 k-points, bands at 114 k-points): 34 s on 4 vCPUs (Intel Xeon).", "r²SCAN single point with density of states (8 atoms, 147 k-points, 1,176-point k-mesh for the density of states): 21 s on 4 vCPUs (Intel Xeon).", "r²SCAN+SOC single point with density of states (8 atoms, 147 k-points, 1,176-point k-mesh for the density of states): 19 s on 16 vCPUs (AMD EPYC).", "Together these used 36 vCPU-minutes."]}}